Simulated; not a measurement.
{"formula": "SmScO3", "space_group": "Pnma", "property": "the elastic constants, and the bulk, shear and Young's moduli, in a hybrid", "method": {"name": "small strains in a hybrid, starting from the crystal as relaxed in B3LYP", "program": "dft", "run_in": "B3LYP", "as_run": ["The DFT code strained the relaxed crystal in B3LYP. Its stresses are corrected for a coarse k-mesh by runs of r²SCAN."], "in_general": "The crystal is strained slightly along each independent direction, in the hybrid that relaxed it and its own magnetic order. Each cell's atoms are relaxed on a coarse k-mesh, and r²SCAN's change of stress on a fine one corrects for that, except in a magnetic or correlated insulator, or where a strain nearly closes r²SCAN's gap. The moduli are Hill's means at 0 K. The DFT code relaxes the crystal and each strained cell's atoms, and gives the stresses. Our own scripts combine them and fit the constants.", "caveats": ["Our PAW files hold the 4f electrons of Sm in the core, as those of a trivalent ion, so its 4f moments and levels are left out unless a method treats that shell by name."]}, "notes": ["The DFT code strained the relaxed crystal in B3LYP. Its stresses are corrected for a coarse k-mesh by runs of r²SCAN."], "structure": {"cell": {"a": 5.808, "b": 8.047, "c": 5.552}, "sites": [["Sm", "4c", 0.0587, 0.25, 0.4824], ["Sc", "4a", 0, 0, 0], ["O", "4c", 0.4527, 0.25, 0.6175], ["O", "8d", 0.198, 0.5618, 0.6965]], "relaxed_in": "B3LYP", "starting_structure": "a measured one from the Crystallography Open Database"}, "values": {"bulk_modulus_in_GPa": 168, "shear_modulus_in_GPa": 87, "Young's_modulus_in_GPa": 222}, "notes_on_the_results": {"notes": ["Elastic constants in GPa (atoms relaxed under strains of about 1%, x along a and y in the plane of a and b): C₁₁ = 307, C₁₂ = 116, C₁₃ = 120, C₂₂ = 235, C₂₃ = 108, C₃₃ = 294, C₄₄ = 86.5, C₅₅ = 82.0, C₆₆ = 106.", "A polycrystal, by Hill's mean: bulk modulus 168 GPa, shear modulus 86.9 GPa, Young's modulus 222 GPa, Poisson's ratio 0.28.", "Held at the hybrid's lattice and not its own, and with its atoms relaxed, r²SCAN gives a bulk modulus of 160 GPa and a shear modulus of 84.9 GPa."]}, "run_times": {"this_calculation": ["r²SCAN relaxation in a fixed cell for the elastic constants, 7 runs (20 atoms, 72 k-points): from 7 s to 25 s (both of those: 4 steps) on 16 vCPUs, summing to 1.9 min.", "B3LYP relaxation in a fixed cell for the elastic constants, 6 runs (20 atoms, 18 k-points): from 87 s to 6.0 min (both of those: 4 steps) on 16 vCPUs, summing to 17 min.", "r²SCAN single point for the elastic constants, 12 runs (20 atoms): from 5 s (18 k-points) to 16 s (72 k-points) on 4 vCPUs (AMD EPYC), summing to 2.2 min.", "Together these used 5.2 vCPU-hours."]}}